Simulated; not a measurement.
{"formula": "GaRuO4", "space_group": "P2_1/c", "property": "shifts of the vibrations at Γ with pressure", "method": {"name": "harmonic modes at Γ, from force constants by displacements in r²SCAN, in cells with 2% less and more volume, with the shape and atoms relaxed, in the same magnetic order", "program": "The DFT code, with our own scripts for the modes and their slopes", "known_error": "We haven't tested a magnet's slopes against measurement, but in 14 insulators without moments, half of 62 measured slopes, all under 10 cm⁻¹ per GPa, were met within 0.4."}, "notes": ["A Grüneisen parameter is −d ln ν/d ln V, and a slope is that times the frequency over the bulk modulus, both at zero pressure and 0 K.", "In our tests, two codes' Grüneisen parameters differed by up to 0.15 for lines above 170 cm⁻¹, and mostly by up to 0.4 for those from 90 to 150, and none under 90 was compared. For a line near 90 cm⁻¹ that pressure softens fast, they were −5.9 and −4.4.", "Polar modes are taken at their transverse frequencies.", "The cell's angles change too, so the axes' changes needn't add up to the volume's.", "The remaining notes are on the crystal's structure and ground state.", "r²SCAN can choose the wrong magnetic order, or give one to a crystal that really has none."], "caution": "The crystal's structure or ground state is in some doubt; see the notes after the results.", "values": {"highest_mode_slope_cm-1_per_GPa": 5.1, "highest_mode_gruneisen_parameter": 1.46, "least_gruneisen_parameter_of_modes_from_50_cm-1": -4.6, "modes": [{"frequency_cm-1": 134, "symmetry": "Au", "allowed_in": "infrared", "gruneisen_parameter": 1.6, "slope_cm-1_per_GPa": 1.0, "kinetic_energy_and_motion": "Ga 63%, Ru 33%"}, {"frequency_cm-1": 135, "symmetry": "Ag", "allowed_in": "Raman", "gruneisen_parameter": -4.6, "slope_cm-1_per_GPa": -2.8, "kinetic_energy_and_motion": "O 100%"}, {"frequency_cm-1": 142, "symmetry": "Bu", "allowed_in": "infrared", "gruneisen_parameter": 1.6, "slope_cm-1_per_GPa": 1.0, "kinetic_energy_and_motion": "Ga 72%, Ru 26%"}, {"frequency_cm-1": 160, "symmetry": "Bu", "allowed_in": "infrared", "gruneisen_parameter": 2.6, "slope_cm-1_per_GPa": 1.9, "kinetic_energy_and_motion": "Ga 61%, Ru 31%"}, {"frequency_cm-1": 168, "symmetry": "Au", "allowed_in": "infrared", "gruneisen_parameter": 2.3, "slope_cm-1_per_GPa": 1.7, "kinetic_energy_and_motion": "Ga 51%, Ru 46%"}, {"frequency_cm-1": 182, "symmetry": "Au", "allowed_in": "infrared", "gruneisen_parameter": 1.09, "slope_cm-1_per_GPa": 0.9, "kinetic_energy_and_motion": "Ga 73%, Ru 21%"}, {"frequency_cm-1": 263, "symmetry": "Au", "allowed_in": "infrared", "gruneisen_parameter": 2.02, "slope_cm-1_per_GPa": 2.4, "kinetic_energy_and_motion": "O 37%, Ga 34%, Ru 29%"}, {"frequency_cm-1": 283, "symmetry": "Bu", "allowed_in": "infrared", "gruneisen_parameter": 1.92, "slope_cm-1_per_GPa": 2.5, "kinetic_energy_and_motion": "Ru 49%, Ga 30%, O 21%"}, {"frequency_cm-1": 292, "symmetry": "Bu", "allowed_in": "infrared", "gruneisen_parameter": 0.86, "slope_cm-1_per_GPa": 1.1, "kinetic_energy_and_motion": "O 68%, Ga 24%"}, {"frequency_cm-1": 292, "symmetry": "Ag", "allowed_in": "Raman", "gruneisen_parameter": -0.1, "slope_cm-1_per_GPa": -0.1, "kinetic_energy_and_motion": "O 100%"}, {"frequency_cm-1": 296, "symmetry": "Bg", "allowed_in": "Raman", "gruneisen_parameter": -0.07, "slope_cm-1_per_GPa": -0.1, "kinetic_energy_and_motion": "O 100%"}, {"frequency_cm-1": 301, "symmetry": "Au", "allowed_in": "infrared", "gruneisen_parameter": 1.1, "slope_cm-1_per_GPa": 1.5, "kinetic_energy_and_motion": "O 70%, Ru 18%"}, {"frequency_cm-1": 334, "symmetry": "Bu", "allowed_in": "infrared", "gruneisen_parameter": 1.18, "slope_cm-1_per_GPa": 1.8, "kinetic_energy_and_motion": "O 36%, Ga 33%, Ru 31%"}, {"frequency_cm-1": 340, "symmetry": "Au", "allowed_in": "infrared", "gruneisen_parameter": 0.37, "slope_cm-1_per_GPa": 0.6, "kinetic_energy_and_motion": "O 74%, Ru 22%"}, {"frequency_cm-1": 355, "symmetry": "Bu", "allowed_in": "infrared", "gruneisen_parameter": 0.77, "slope_cm-1_per_GPa": 1.2, "kinetic_energy_and_motion": "O 79%"}, {"frequency_cm-1": 369, "symmetry": "Au", "allowed_in": "infrared", "gruneisen_parameter": 1.21, "slope_cm-1_per_GPa": 2.0, "kinetic_energy_and_motion": "Ru 64%, Ga 26%"}, {"frequency_cm-1": 407, "symmetry": "Bg", "allowed_in": "Raman", "gruneisen_parameter": 0.7, "slope_cm-1_per_GPa": 1.3, "kinetic_energy_and_motion": "O 100%"}, {"frequency_cm-1": 408, "symmetry": "Ag", "allowed_in": "Raman", "gruneisen_parameter": 2.08, "slope_cm-1_per_GPa": 3.8, "kinetic_energy_and_motion": "O 100%; stretches Ga–O"}, {"frequency_cm-1": 417, "symmetry": "Bg", "allowed_in": "Raman", "gruneisen_parameter": 1.81, "slope_cm-1_per_GPa": 3.4, "kinetic_energy_and_motion": "O 100%; stretches Ga–O"}, {"frequency_cm-1": 430, "symmetry": "Bu", "allowed_in": "infrared", "gruneisen_parameter": 1.44, "slope_cm-1_per_GPa": 2.8, "kinetic_energy_and_motion": "O 66%, Ru 26%; stretches Ga–O and Ru–O"}, {"frequency_cm-1": 494, "symmetry": "Ag", "allowed_in": "Raman", "gruneisen_parameter": 1.51, "slope_cm-1_per_GPa": 3.4, "kinetic_energy_and_motion": "O 100%; stretches Ga–O"}, {"frequency_cm-1": 505, "symmetry": "Au", "allowed_in": "infrared", "gruneisen_parameter": 1.61, "slope_cm-1_per_GPa": 3.7, "kinetic_energy_and_motion": "O 96%; stretches Ga–O"}, {"frequency_cm-1": 524, "symmetry": "Bu", "allowed_in": "infrared", "gruneisen_parameter": 1.16, "slope_cm-1_per_GPa": 2.7, "kinetic_energy_and_motion": "O 83%, Ru 16%; stretches Ga–O and Ru–O"}, {"frequency_cm-1": 538, "symmetry": "Au", "allowed_in": "infrared", "gruneisen_parameter": 1.66, "slope_cm-1_per_GPa": 4.0, "kinetic_energy_and_motion": "O 91%; stretches Ga–O and Ru–O"}, {"frequency_cm-1": 544, "symmetry": "Bg", "allowed_in": "Raman", "gruneisen_parameter": 1.13, "slope_cm-1_per_GPa": 2.8, "kinetic_energy_and_motion": "O 100%; stretches Ru–O and Ga–O"}, {"frequency_cm-1": 572, "symmetry": "Bu", "allowed_in": "infrared", "gruneisen_parameter": 1.76, "slope_cm-1_per_GPa": 4.5, "kinetic_energy_and_motion": "O 89%; stretches Ru–O"}, {"frequency_cm-1": 601, "symmetry": "Au", "allowed_in": "infrared", "gruneisen_parameter": 1.45, "slope_cm-1_per_GPa": 3.9, "kinetic_energy_and_motion": "O 85%; stretches Ru–O"}, {"frequency_cm-1": 635, "symmetry": "Bg", "allowed_in": "Raman", "gruneisen_parameter": 1.71, "slope_cm-1_per_GPa": 4.9, "kinetic_energy_and_motion": "O 100%; stretches Ga–O and Ru–O"}, {"frequency_cm-1": 651, "symmetry": "Au", "allowed_in": "infrared", "gruneisen_parameter": 1.97, "slope_cm-1_per_GPa": 5.8, "kinetic_energy_and_motion": "O 95%; stretches Ru–O and Ga–O"}, {"frequency_cm-1": 652, "symmetry": "Bu", "allowed_in": "infrared", "gruneisen_parameter": 1.96, "slope_cm-1_per_GPa": 5.8, "kinetic_energy_and_motion": "O 95%; stretches Ru–O and Ga–O"}, {"frequency_cm-1": 678, "symmetry": "Ag", "allowed_in": "Raman", "gruneisen_parameter": 1.7, "slope_cm-1_per_GPa": 5.2, "kinetic_energy_and_motion": "O 100%; stretches Ru–O"}, {"frequency_cm-1": 694, "symmetry": "Ag", "allowed_in": "Raman", "gruneisen_parameter": 1.48, "slope_cm-1_per_GPa": 4.6, "kinetic_energy_and_motion": "O 100%; stretches Ru–O"}, {"frequency_cm-1": 780, "symmetry": "Bg", "allowed_in": "Raman", "gruneisen_parameter": 1.46, "slope_cm-1_per_GPa": 5.1, "kinetic_energy_and_motion": "O 100%; stretches Ru–O"}], "bulk_modulus_GPa": 222, "percent_change_of_axes_for_1_percent_of_volume": {"a": 0.31, "b": 0.48, "c": 0.25}}, "structure": {"cell": {"a": 5.458, "b": 4.537, "c": 5.451, "beta": 113.34}, "sites": [["Ga", "2a", 0, 0, 0], ["Ru", "2d", 0.5, 0, 0.5], ["O", "4e", 0.1587, 0.1931, 0.3536], ["O", "4e", 0.3501, 0.7016, 0.6594]], "relaxed_in": "r²SCAN", "starting_structure": "a calculated one from the Alexandria database"}, "ground_state": {"method": "r²SCAN", "program": "dft", "energy_above_hull_meV_per_atom": 5, "magnetic_order": "antiferromagnetic"}, "notes_on_the_results": {"notes": ["A separate calculation of its harmonic spectrum, by frozen waves, found no imaginary mode at its own wavevectors.", "The remaining notes are on the crystal's structure and ground state.", "Without a U, the gap in r²SCAN of a compound with moments on an open d shell can be several times too narrow.", "The ground state leaves out spin–orbit coupling, which is strong on Ru, and can change or remove the moments, and with them the order and any gap."]}, "run_times": {"this_property": ["r²SCAN relaxation in a fixed cell, 9 runs (24 atoms, 168 k-points, spin-polarised): from 28 s (1 step) to 94 s (2 steps) on 16 vCPUs (Intel Xeon), summing to 8.1 min.", "r²SCAN finite-difference Γ-point phonons with their ground state, 3 runs (24 atoms, 168 k-points, spin-polarised): 20 to 31 min each on 16 vCPUs (Intel Xeon), summing to 72 min.", "Together these used 21 vCPU-hours."]}}